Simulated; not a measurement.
{"material": "amorphous Al₆₃Hf₂₀Mg₁₁Si₆ oxynitride with 8% N", "family": "amorphous high-κ oxides", "design": {"base": "Al", "second": "Si", "second_percent": 6, "third": "Mg", "third_percent": 11, "fourth": "Hf", "fourth_percent": 20, "nitrogen": 8}, "nominal_atomic_percent": {"Al": 25.06, "Hf": 7.95, "Mg": 4.37, "N": 4.82, "O": 55.41, "Si": 2.39}, "method": "One cell of this glass, which learned potentials quenched from the melt and DFT then relaxed. One cell's values scatter about the glass's. Springs kept the hot anions from pairing. So fast a quench leaves more disorder than a real glass has, and the composition may really crystallise or unmix. VASP then calculated the cells in r²SCAN+rVV10 at one k-point, without spin. A cell counts as relaxed if no force is over 0.15 eV/Å. A learned potential proposes how the ions follow a strain or a field, and directions in which it slides are pinned. That can leave one cell's modulus a fifth too high. The moduli are Voigt's averages, an upper bound. Neighbours are counted within 1.32 times the cation's usual distance to its three nearest anions, and their means are over the cations. The mean bond length averages each kind of bond's median. The formation energy is from the elements' crystals and molecules, whose runs had their own cutoff and k-meshes, with no correction. The electrons' responses are plain r²SCAN's. The spectrum is of independent electrons on a finer mesh, with the empty bands raised by HSE06's shift. Tauc's line is fitted where α is 30,000 to 200,000 per cm, and no gap is given where it ends well below the cells' lowest transitions. The index is at 633 nm, from ε∞ in a finite field, with that spectrum's dispersion.", "check_against_measurements": {"summary": "Against measurements on dense films and bulk glasses of oxides and oxynitrides, this method's mean error, and its root-mean-square error in a change, were: density 1% low and 5% (45 cases); Young's modulus 18% low and 21% (29 cases); index 1% high and 3% (34 cases); dielectric constant κ 3% low and 37% (76 cases); Tauc gap 13% low and 23% (31 cases, and 1 with no value). Over amorphous materials of all sorts, they were 1% high and 2% for 50 bond lengths, and 1% high and 13% for 53 coordination numbers. No formation energy or thermal conductivity was compared.", "properties": {"density": {"bar": "met", "least_change_taken_as_resolved": "12%"}, "Young's modulus": {"bar": "missed, with an error in a change of 21% (23% among films), against a bar of 11% and 64% for predicting no change", "least_change_taken_as_resolved": "26%"}, "refractive index": {"bar": "missed, with an error in a change of 4.1% among films, against a bar of 3.5% and 19% for predicting no change", "least_change_taken_as_resolved": "7%"}, "dielectric constant κ": {"bar": "missed, with an error in a change of 37% (45% among films), against a bar of 15% and 90% for predicting no change", "least_change_taken_as_resolved": "57%"}, "Tauc gap": {"bar": "missed, with an error in a change of 23%, against a bar of 9% and 39% for predicting no change", "least_change_taken_as_resolved": "26%"}, "mean bond length": {"bar": "missed, with an error in a change of 2.7% among films, against a bar of 2% and 22% for predicting no change", "least_change_taken_as_resolved": "4%"}, "mean coordination number": {"bar": "missed, with an error in a change of 13% (15% among films), against a bar of 10% and 69% for predicting no change", "least_change_taken_as_resolved": "17%"}}}, "atoms_in_the_cell": {"Al": 25, "Hf": 8, "Mg": 4, "N": 5, "O": 54, "Si": 2}, "density_g_per_cm3": 4.877, "youngs_modulus_gpa": 179.333, "mean_coordination": 4.795, "mean_bond_length_angstrom": 1.912, "formation_energy_ev_per_atom": -3.143, "bulk_modulus_gpa": 148.885, "shear_modulus_gpa": 69.014, "failures": [], "structure_from_the_learned_potential": {"cubic_cell_side_angstrom": 10.284, "positions_angstrom": {"Al": [[1.917, 4.104, 3.902], [3.399, 6.822, 3.746], [9.671, 2.936, 4.681], [2.793, 3.862, 1.017], [5.545, 0.557, 6.625], [0.08, 6.376, 5.271], [4.941, 7.919, 6.345], [8.055, 7.207, 3.527], [4.987, 9.039, 9.15], [1.823, 9.004, 4.958], [1.688, 8.363, 0.406], [6.351, 9.656, 4.085], [0.429, 6.071, 2.156], [7.029, 8.907, 1.22], [9.934, 3.596, 1.932], [5.682, 5.138, 3.518], [0.338, 1.78, 9.767], [9.292, 6.645, 8.093], [4.32, 6.403, 0.735], [7.78, 5.753, 0.639], [2.125, 1.681, 6.094], [7.487, 0.942, 9.684], [6.322, 6.473, 8.534], [0.165, 9.622, 8.319], [6.352, 3.759, 8.813]], "Hf": [[3.692, 9.583, 2.041], [7.889, 1.571, 2.527], [1.034, 3.994, 7.284], [2.185, 7.025, 7.636], [4.537, 2.421, 3.901], [4.338, 3.862, 6.769], [3.477, 1.526, 9.284], [8.808, 1.79, 7.18]], "Mg": [[7.946, 8.817, 6.829], [1.554, 1.482, 2.134], [10.142, 9.137, 2.165], [7.388, 5.042, 5.932]], "N": [[6.024, 4.988, 7.503], [6.878, 1.871, 0.838], [6.356, 4.604, 0.221], [7.992, 8.851, 4.542], [1.296, 7.572, 5.96]], "O": [[1.566, 9.879, 1.398], [9.203, 0.606, 9.118], [2.574, 2.568, 7.598], [5.417, 7.313, 9.892], [9.226, 8.355, 8.248], [3.998, 10.062, 0.079], [7.989, 6.239, 9.218], [5.294, 9.446, 5.484], [1.38, 0.62, 8.819], [9.181, 5.158, 1.435], [3.338, 5.193, 0.051], [7.067, 5.943, 4.159], [4.326, 2.68, 0.671], [0.507, 4.611, 5.299], [4.743, 0.228, 8.12], [2.928, 8.516, 3.635], [0.422, 2.24, 6.123], [9.739, 6.695, 3.615], [2.8, 5.113, 7.201], [6.393, 7.806, 7.364], [8.897, 6.348, 6.367], [3.347, 0.993, 2.997], [5.161, 4.21, 4.898], [4.299, 6.782, 5.234], [7.442, 2.392, 8.568], [0.741, 2.826, 3.413], [3.205, 7.773, 1.033], [9.726, 10.074, 6.487], [6.263, 1.106, 3.711], [4.818, 1.938, 5.903], [10.124, 3.007, 8.552], [2.786, 3.089, 5.143], [5.885, 3.553, 2.643], [9.866, 1.991, 1.159], [2.423, 0.062, 5.818], [3.245, 3.661, 2.772], [8.981, 1.162, 4.42], [3.928, 8.041, 7.817], [1.152, 4.528, 1.568], [7.274, 0.449, 6.844], [4.645, 6.197, 2.546], [0.405, 7.529, 1.223], [5.698, 9.113, 2.468], [7.578, 7.27, 1.714], [1.961, 2.38, 0.263], [8.65, 3.326, 3.189], [1.911, 5.9, 3.542], [8.406, 3.329, 5.975], [6.68, 9.596, 9.89], [4.835, 2.877, 8.505], [1.4, 8.359, 8.984], [0.53, 5.766, 8.204], [0.363, 9.509, 4.019], [8.359, 9.92, 1.868]], "Si": [[9.325, 9.932, 4.873], [5.848, 3.192, 1.025]]}}, "structure_relaxed_by_dft": {"cubic_cell_side_angstrom": 10.279, "positions_angstrom": {"Al": [[1.917, 4.104, 3.894], [3.399, 6.812, 3.751], [9.671, 2.939, 4.679], [2.793, 3.861, 1.018], [5.533, 0.557, 6.622], [0.071, 6.37, 5.268], [4.937, 7.915, 6.351], [8.052, 7.201, 3.522], [4.979, 9.033, 9.15], [1.825, 8.998, 4.945], [1.693, 8.371, 0.403], [6.344, 9.65, 4.086], [0.427, 6.073, 2.151], [7.022, 8.904, 1.217], [9.926, 3.596, 1.931], [5.688, 5.126, 3.511], [0.337, 1.773, 9.764], [9.285, 6.643, 8.09], [4.311, 6.408, 0.743], [7.773, 5.751, 0.639], [2.138, 1.676, 6.094], [7.482, 0.936, 9.67], [6.315, 6.473, 8.536], [0.175, 9.612, 8.319], [6.357, 3.755, 8.801]], "Hf": [[3.696, 9.583, 2.046], [7.884, 1.579, 2.525], [1.034, 3.992, 7.273], [2.187, 7.014, 7.627], [4.535, 2.417, 3.901], [4.339, 3.862, 6.767], [3.477, 1.528, 9.282], [8.815, 1.785, 7.17]], "Mg": [[7.944, 8.821, 6.846], [1.556, 1.484, 2.134], [10.134, 9.152, 2.15], [7.387, 5.041, 5.927]], "N": [[6.018, 4.992, 7.494], [6.848, 1.846, 0.836], [6.363, 4.591, 0.221], [7.991, 8.849, 4.529], [1.294, 7.564, 5.953]], "O": [[1.567, 9.884, 1.398], [9.202, 0.601, 9.113], [2.579, 2.565, 7.597], [5.41, 7.309, 9.892], [9.225, 8.35, 8.253], [3.988, 10.047, 0.082], [7.983, 6.23, 9.211], [5.291, 9.438, 5.486], [1.382, 0.616, 8.818], [9.173, 5.155, 1.439], [3.332, 5.196, 0.051], [7.064, 5.939, 4.156], [4.311, 2.681, 0.665], [0.497, 4.606, 5.289], [4.741, 0.228, 8.122], [2.933, 8.506, 3.63], [0.429, 2.232, 6.114], [9.734, 6.685, 3.613], [2.794, 5.107, 7.193], [6.388, 7.81, 7.368], [8.889, 6.35, 6.364], [3.345, 0.997, 2.996], [5.155, 4.206, 4.892], [4.292, 6.776, 5.244], [7.456, 2.396, 8.565], [0.739, 2.823, 3.406], [3.2, 7.773, 1.041], [9.718, 10.07, 6.482], [6.257, 1.103, 3.718], [4.799, 1.937, 5.904], [10.128, 2.998, 8.544], [2.778, 3.094, 5.144], [5.885, 3.54, 2.642], [9.848, 1.986, 1.158], [2.434, 0.055, 5.809], [3.248, 3.661, 2.77], [8.972, 1.167, 4.42], [3.926, 8.038, 7.825], [1.152, 4.525, 1.57], [7.264, 0.449, 6.845], [4.644, 6.192, 2.549], [0.409, 7.536, 1.224], [5.695, 9.105, 2.467], [7.578, 7.27, 1.712], [1.953, 2.378, 0.269], [8.642, 3.334, 3.193], [1.909, 5.897, 3.539], [8.414, 3.336, 5.979], [6.674, 9.585, 9.88], [4.848, 2.864, 8.497], [1.404, 8.352, 8.977], [0.528, 5.768, 8.184], [0.365, 9.508, 4.01], [8.349, 9.928, 1.861]], "Si": [[9.317, 9.926, 4.866], [5.841, 3.183, 1.021]]}}, "run_times": ["melt and quench on the learned potential PET-MAD-S 1.6 (with VASP's single points, to correct its pressure), 6 runs (98 to 103 atoms): 5,659 to 6,698 s each on 4 vCPUs (AMD EPYC, Intel Xeon).", "r²SCAN+rVV10 relaxation in VASP, 6 runs (98 to 103 atoms): 220 to 549 s each on 16 vCPUs (AMD EPYC).", "r²SCAN response to a field in VASP, 4 runs (98 to 101 atoms): 877 to 1,138 s each on 16 vCPUs (AMD EPYC, Intel Xeon).", "r²SCAN+rVV10 force constants in VASP, 4 runs (98 to 101 atoms): 422 to 2,281 s each on 16 vCPUs (AMD EPYC).", "r²SCAN+rVV10 elastic constants in VASP, 6 runs (98 to 103 atoms): 563 to 866 s each on 16 vCPUs (AMD EPYC, Intel Xeon).", "HSE06 levels in VASP, 4 runs (98 to 101 atoms): 125 to 178 s each on 16 vCPUs (AMD EPYC).", "r²SCAN optical spectrum in VASP, 4 runs (98 to 101 atoms): 380 to 1,141 s each on 16 vCPUs (AMD EPYC)."]}